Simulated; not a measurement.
{"formula": "Ba2ZnSi", "space_group": "P2_1/m", "property": "plasma frequency and Fermi velocity", "method": {"name": "r²SCAN", "program": "The DFT code and BoltzTraP2 26.3.1", "known_error": "In our tests on 28 metals, its plasma frequencies missed the measured ones by 13% in the median and were mostly too high, most of all in the magnets Fe and FeSn, at 1.7 and 2.6 times the measured."}, "notes": ["BoltzTraP2 interpolated the bands from 1552 irreducible k-points. The sums over the Fermi surface are at 300 K, without spin–orbit coupling. The plasma frequency is Drude's, unscreened. All electrons are taken to have one mean free path λ, which isn't calculated. Correlations that make electrons heavier are left out."], "structure": {"cell": {"a": 6.979, "b": 4.45, "c": 9.382, "beta": 110.03}, "sites": [["Ba", "2e", 0.2098, 0.25, 0.4217], ["Ba", "2e", 0.2255, 0.25, 0.935], ["Zn", "2e", 0.5894, 0.25, 0.7691], ["Si", "2e", 0.6221, 0.25, 0.2837]], "relaxed_in": "r²SCAN", "starting_structure": "a calculated one from the Alexandria database"}, "values": {"plasma_frequency_eV": 1.06, "rms_fermi_velocity_1e5_m_per_s": 2.32, "resistivity_times_mean_free_path_1e-16_ohm_m2": 111, "lowest_plasma_frequency_eV": 0.92, "highest_plasma_frequency_eV": 1.26, "resistivity_times_mean_free_path_along_best_axis_1e-16_ohm_m2": 88.2, "resistivity_times_mean_free_path_along_worst_axis_1e-16_ohm_m2": 133}, "ground_state": {"method": "r²SCAN", "program": "dft", "energy_above_hull_meV_per_atom": 60, "magnetic_order": "none"}, "notes_on_the_results": {"notes": ["The plasma frequency is 1.26 eV at 2° from the normal to the ab plane, 0.96 along b and 0.92 at 2° from a, with a root mean square of 1.06. On their own k-mesh, these sums have 0.27 states per eV and atom at the Fermi level.", "The resistivity times λ is 88.2 × 10⁻¹⁶ Ω m² at 7° from the normal to the ab plane, 123 along b and 133 at 7° from a, with a harmonic mean of 111."]}, "run_times": {"this_property": ["r²SCAN single point with band energies, 7 runs (8 atoms, 168 k-points): from 17 s (bands at 320 k-points) to 30 s (bands at 1,552 k-points) on 16 vCPUs, summing to 2.4 min.", "BoltzTraP2, band interpolation and Boltzmann transport, 4 runs (8 atoms, 5 bands): from 2 s (80 irreducible k-points) to 10 s (1,552 irreducible k-points) on 4 vCPUs (AMD EPYC), summing to 17 s.", "Together these used 40 vCPU-minutes."]}}